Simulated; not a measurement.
{"formula": "MoFe4Pt", "space_group": "F-43m", "property": "magnetic moments under pressure", "method": {"name": "r²SCAN, from cells of slightly less and more volume with the shape and atoms relaxed, at 0 K", "program": "dft", "known_error": "In our tests of r²SCAN on three strongly magnetic metals, the net moment's fall with pressure was within 12% of the measured one in two of them, but three times too small in YFe₂, and in 29 crystals whose d ln m/d ln V was 1 or more, another meta-GGA found no magnetic order in half, and typically differed by a factor of two in the rest."}, "notes": ["The values leave out spin–orbit coupling.", "The remaining notes are on the crystal's structure and ground state.", "r²SCAN puts the magnetic metals Cr, Fe and Co too low in energy beside many of their compounds, so one that has been made can seem unstable, most of all where that element is among its competing phases.", "r²SCAN can give a metal moments that are too large, or that the real one lacks, and can choose the wrong order."], "structure": {"cell": {"a": 6.743}, "sites": [["Mo", "4a", 0, 0, 0], ["Fe", "16e", 0.6257, 0.6257, 0.6257], ["Pt", "4c", 0.25, 0.25, 0.25]], "relaxed_in": "r²SCAN", "starting_structure": "a calculated one from the Alexandria database"}, "values": {"log_moment_slope_with_log_volume": 1.12, "hydrostatic_bulk_modulus_GPa": 193}, "ground_state": {"method": "r²SCAN", "program": "dft", "energy_above_hull_meV_per_atom": 119, "magnetic_order": "ferrimagnetic"}, "notes_on_the_results": {"notes": ["With 2% less and more volume (steps of 0.02 in ln V), and the shape and atoms relaxed, in the same magnetic order, the pressure changes by +4.00 and −3.70 GPa, which is a bulk modulus of 193 GPa.", "The integral of the spin density's size, which is 2.14 μB per atom, changes by −2.31% when squeezed and by +2.15% when stretched, so d ln m/d ln V is 1.12. The net moment changes by −0.125 and +0.100 μB per formula unit."]}, "run_times": {"this_property": ["r²SCAN relaxation in a fixed cell, 3 runs (6 atoms, 11×11×11 k-mesh, spin-polarised): from 7 s to 13 s (both of those: 3 steps) on 16 vCPUs (AMD EPYC), summing to 29 s."]}}